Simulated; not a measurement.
{"formula": "Pb3Bi(PO4)3", "space_group": "Cc", "property": "relaxed structure and ground state", "method": {"name": "RPBE", "program": "dft", "in_general": "The crystal is relaxed with density functional theory in a plane-wave PAW code, using RPBE, a GGA functional, with spin. DFT starts from a learned potential's guess (PET-MAD or PET-OMat) where that lies near the starting structure, and from the starting structure too where the guess goes far. A few collinear magnetic orders are tried wherever a moment survives, and the relaxation keeps the starting symmetry unless such an order lowers it. All this is at 0 K, for perfectly ordered crystals, without zero-point energy, spin–orbit coupling, a Hubbard U or long-range dispersion forces.", "caveats": ["Spin–orbit coupling, which is left out, may narrow this gap. In our tests on 266 insulators with bismuth, pooled over methods from PBE and r²SCAN to hybrids and G₀W₀, it took 0.45 eV off the gap in the median, and up to 1.7.", "The real crystal is cubic, with Pb and Bi mixed on one site. This is an ordered model of it."]}, "values": {"volume_Å3_per_atom": 16.42, "density_g_per_cm3": 5.94, "formation_energy_eV_per_atom": -1.773, "band_gap_eV": 3.62, "least_direct_gap_eV": 3.73, "magnetic_order": "none"}, "structure": {"cell": {"a": 10.783, "b": 15.225, "c": 9.317, "beta": 125.31}, "sites": [["Pb", "4a", 0, 0.0043, 0], ["Pb", "4a", 0.0866, 0.4226, 0.8461], ["Pb", "4a", 0.0958, 0.2526, 0.1798], ["Bi", "4a", 0.3382, 0.1626, 0.8423], ["P", "4a", 0.2497, 0.37, 0.5941], ["P", "4a", 0.3155, 0.0612, 0.4711], ["P", "4a", 0.4471, 0.31, 0.2121], ["O", "4a", 0.0461, 0.1295, 0.6778], ["O", "4a", 0.0823, 0.342, 0.4379], ["O", "4a", 0.1614, 0.0767, 0.2917], ["O", "4a", 0.2537, 0.4077, 0.7518], ["O", "4a", 0.276, 0.337, 0.0954], ["O", "4a", 0.2918, 0.0713, 0.6228], ["O", "4a", 0.3003, 0.4415, 0.5185], ["O", "4a", 0.351, 0.2854, 0.6522], ["O", "4a", 0.3737, 0.0363, -0.0112], ["O", "4a", 0.4398, 0.1246, 0.4979], ["O", "4a", 0.4614, 0.2126, 0.1664], ["O", "4a", 0.5079, 0.3199, 0.4095]], "relaxed_in": "RPBE", "starting_structure": "a calculated one from the Materials Project", "before_relaxation": {"space_group": "Cc", "cell": {"a": 10.587, "b": 14.959, "c": 9.133, "beta": 125.32}, "sites": [["Pb", "4a", 0, 0.0028, 0], ["Pb", "4a", 0.0849, 0.427, 0.8633], ["Pb", "4a", 0.1113, 0.2498, 0.2033], ["Bi", "4a", 0.339, 0.1659, 0.8565], ["P", "4a", 0.2539, 0.3718, 0.611], ["P", "4a", 0.3186, 0.0629, 0.4808], ["P", "4a", 0.4476, 0.31, 0.2259], ["O", "4a", 0.0512, 0.1249, 0.7032], ["O", "4a", 0.0855, 0.3457, 0.4472], ["O", "4a", 0.168, 0.0782, 0.293], ["O", "4a", 0.2547, 0.4061, 0.771], ["O", "4a", 0.2728, 0.3321, 0.095], ["O", "4a", 0.2838, 0.076, 0.6251], ["O", "4a", 0.3099, 0.4476, 0.5456], ["O", "4a", 0.3568, 0.2863, 0.668], ["O", "4a", 0.3775, 0.0361, 0.0036], ["O", "4a", 0.448, 0.1262, 0.515], ["O", "4a", 0.4724, 0.2127, 0.1838], ["O", "4a", 0.4931, 0.3193, 0.42]]}}, "notes_on_the_results": {"notes": ["Relaxed Pb₃Bi(PO₄)₃: space group Cc, 38 atoms in the primitive cell, 16.42 Å³ per atom, 5.94 g/cm³", "Neighbours: Pb1, Pb2 and Pb3 have 6 O at 2.39 to 2.89 Å. Bi has 6 O (3 at 2.24 to 2.28 and 3 at 2.61 to 2.63 Å). P1, P2 and P3 have 4 O at 1.55 to 1.59 Å. O1, O8 and O11 have 1 P at 1.57 to 1.58 Å, 1 Pb at 2.49 to 2.57 Å and 1 Bi at 2.61 to 2.63 Å. O2, O6 and O9 have 1 P at 1.58 to 1.59 Å, 1 Bi at 2.24 to 2.28 Å (P–O–Bi 143 to 146°) and 1 Pb at 2.81 to 2.89 Å. O3, O4, O5, O7, O10 and O12 have 1 P at 1.55 to 1.56 Å and 2 Pb (1 at 2.39 to 2.48 and 1 at 2.73 to 2.82 Å).", "Formation energy: −1.773 eV per atom, from fcc Pb (space group Fm-3m), rhombohedral Bi (space group R-3m), black P (space group Cmce; measured enthalpies usually start from red P or else from white P, which lies higher) and O₂ molecules.", "Magnetism: no moments survive from a start with parallel spins.", "Band gap (RPBE): 3.62 eV, indirect, from the zone-boundary point k = (1, 0, −0.5) to a point near k = (0.11, 0.43, 0.15). The least direct gap is 3.73 eV, at a point near k = (0.02, 1, −0.44). Spin–orbit coupling, which is left out, may narrow this gap. In our tests on 266 insulators with bismuth, pooled over methods from PBE and r²SCAN to hybrids and G₀W₀, it took 0.45 eV off the gap in the median, and up to 1.7. Here k is in the reciprocal axes of the conventional cell."]}, "run_times": {"this_calculation": ["The learned potential PET-MAD, first guess at the structure, which DFT may not use (38 atoms): 12 s on 4 vCPUs (Intel Xeon).", "RPBE single point, 2 runs (38 atoms): 23 s (4×4×4 k-mesh) and 24 s (3×3×3 k-mesh, spin-polarised) on 16 vCPUs (AMD EPYC).", "RPBE relaxation (38 atoms, 3×3×3 k-mesh, 8 steps): 25 s on 16 vCPUs (AMD EPYC).", "RPBE single point with band energies, 3 runs (38 atoms, 3×3×3 k-mesh): from 66 s (bands at 57 k-points) to 89 s (bands at 45 k-points) on 16 vCPUs (Intel Xeon), summing to 4.1 min.", "Together these used 85 vCPU-minutes."]}}